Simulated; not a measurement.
{"formula": "EuSe2", "space_group": "I4/mcm", "property": "relaxed structure and ground state", "method": {"name": "r²SCAN+D4", "program": "dft", "in_general": "The crystal is relaxed with density functional theory in a plane-wave PAW code, using r²SCAN+D4, with spin. That is r²SCAN, a meta-GGA functional, with the D4 correction for dispersion forces. DFT starts from a learned potential's guess (PET-MAD or PET-OMat) where that lies near the starting structure, and from the starting structure too where the guess goes far. A few collinear magnetic orders are tried wherever a moment survives, and the relaxation keeps the starting symmetry unless such an order lowers it. All this is at 0 K, for perfectly ordered crystals, without zero-point energy, spin–orbit coupling or a Hubbard U. D4 adds an attraction between pairs of atoms, whose strength goes by their elements, their numbers of neighbours and their estimated charges, and a term for triples. For many elements the pairs' strength can change abruptly with the number of neighbours, which put steps of up to 40 meV per atom in the energies of their measured crystals as we scaled the cells. Such steps turned up with Be, Na, Mg, K, Ca, Cr, Mn, Fe, Co, Ni, Rb, Sr, Tc, Ru, Pd, In, Sn, Cs, Ba, Eu, Re, Os, Tl and Pb, though seldom with some of them. Smaller ones, of up to about 7 meV per atom, also turned up with some of the other elements, most often Mo and W.", "caveats": ["r²SCAN can make the volume of a compound of divalent Eu 5% too small. It also binds trivalent Eu too weakly, by about 0.6 eV for each Eu atom beyond its usual error, in our test against measurement.", "The ground state's runs didn't search the filling of the open d or f shell, so a state of lower energy, perhaps with a gap, may have been missed."]}, "notes": ["r²SCAN can make the volume of a compound of divalent Eu 5% too small. It also binds trivalent Eu too weakly, by about 0.6 eV for each Eu atom beyond its usual error, in our test against measurement.", "The dispersion term of r²SCAN+D4 can change abruptly with an atom's number of neighbours. As we scaled measured crystals' cells, this put steps of up to 4 meV per atom in the energies of some with Eu. We didn't check this crystal or its elements' references for such a step. One could make its cell and energy wrong."], "caution": "Some of these results are doubtful; see the notes after them.", "structure": {"cell": {"a": 6.353, "c": 7.654}, "sites": [["Eu", "4a", 0, 0, 0.25], ["Se", "8h", 0.1363, 0.6363, 0]], "relaxed_in": "r²SCAN+D4", "starting_structure": "a calculated one from the Alexandria database", "before_relaxation": {"space_group": "I4/mcm", "cell": {"a": 6.371, "c": 7.768}, "sites": [["Eu", "4a", 0, 0, 0.25], ["Se", "8h", 0.1379, 0.6379, 0]]}}, "values": {"volume_Å3_per_atom": 25.75, "density_g_per_cm3": 6.66, "formation_energy_eV_per_atom": -1.58, "band_gap_eV": 0.0, "magnetic_order": "ferromagnetic", "net_spin_moment_μB_per_formula_unit": 7.0, "largest_atomic_spin_moment_μB": 6.8}, "notes_on_the_results": {"notes": ["Relaxed EuSe₂: space group I4/mcm, 6 atoms in the primitive cell, 25.75 Å³ per atom, 6.66 g/cm³", "Neighbours: Eu has 8 Se at 3.12 Å and 2 Eu at 3.83 Å [EuSe₈ square antiprism]. Se has 1 Se at 2.45 Å and 4 Eu at 3.12 Å.", "Formation energy: −1.580 eV per atom, from distorted bcc Eu (space group Cmme, antiferromagnetic in r²SCAN+D4) and trigonal Se (space group P3_121).", "Magnetism: undecided, since the lowest states are too close to rank with confidence. One has opposed spins and no net moment, and the results here are for another, which is ferromagnetic, with a net moment of 7.00 μB per formula unit (μ₀M = 1.056 T). The pairs that Se bridges at over 140° are Eu–Se–Eu at 5.90 Å (142°). The moments within atomic spheres, whose radii are about 0.4 of each atom's shortest bond and so grow with it, are Eu 6.80 μB.", "This is the lowest state found from seven collinear starts. On the structure relaxed from parallel spins, rougher runs with fewer k-points give the states these energies in meV per Eu, by the share of Eu–Eu pairs that are opposed: parallel, 0; none at 3.83 Å, half at 4.49 Å and half at 5.90 Å, +1.0; none at 3.83 Å, all at 4.49 Å and all at 5.90 Å, +1.5; half at 3.83 Å, half at 4.49 Å and half at 5.90 Å, +2.7. With the full k-points, and relaxed only where that promised a gain, the best other state lies 0.9 meV per Eu higher. The list leaves out further states, from +3.6 up.", "Band gap (r²SCAN+D4): none, as the valence and conduction bands overlap, by at least 0.25 eV. The density of states at the Fermi level, averaged over about 0.1 eV, is 0.15 per eV per atom. Its spin polarisation is 84%, in favour of the majority spin. It is on the verge of being a half-metal, and isn't counted as one: the minority spin has a gap of 0.99 eV, with the Fermi level within 0.05 eV of its upper edge. But r²SCAN puts europium's filled 4f states too high, which often closes a gap, and makes what is said of the two spins unreliable. The electrons here nearly fill whole bands, so the real crystal may well be a semiconductor."], "on_the_method": {"caveats": ["The density of states at the Fermi level, averaged over about 0.1 eV, is 0.15 per eV per atom. Its spin polarisation is 84%, in favour of the majority spin. It is on the verge of being a half-metal, and isn't counted as one: the minority spin has a gap of 0.99 eV, with the Fermi level within 0.05 eV of its upper edge. But r²SCAN puts europium's filled 4f states too high, which often closes a gap, and makes what is said of the two spins unreliable."]}}, "run_times": {"this_calculation": ["The learned potential PET-OMat, first guess at the structure, which DFT may not use (6 atoms): 10 s on 4 vCPUs (AMD EPYC).", "r²SCAN+D4 single point, 9 runs (spin-polarised): from 7 s (6 atoms, 75 k-points) to 29 s (12 atoms, 96 k-points, light settings) on 4 vCPUs, summing to 2.5 min.", "r²SCAN+D4 single point, 3 runs (12 atoms, spin-polarised): from 12 s to 45 s (both of those: 288 k-points) on 16 vCPUs, summing to 70 s.", "r²SCAN+D4 relaxation (6 atoms, 7×7×7 k-mesh, spin-polarised, 6 steps): 12 s on 16 vCPUs (AMD EPYC).", "r²SCAN+D4 single point with band energies, 2 runs (6 atoms, 576 k-points, spin-polarised): 17 s (bands at 145 k-points) and 37 s (bands at 425 k-points) on 16 vCPUs (Intel Xeon).", "r²SCAN+D4 single point with band energies, 4 runs (6 atoms, 576 k-points, spin-polarised): from 16 s (bands at 17 k-points) to 19 s (bands at 30 k-points) on 4 vCPUs (AMD EPYC), summing to 69 s.", "Together these used 51 vCPU-minutes."]}}